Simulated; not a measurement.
{"subject": "Diffusion of one Mo adatom on one layer of pseudomorphic Ir on Ru(0001)", "series": ["Adatoms on one layer of pseudomorphic Ir on Ru(0001), in which the adatom changes", "Mo adatoms on Ru(0001), with a pseudomorphic cap beneath them, in which the cap changes"], "substrate": "The cell has Ir₁₆Ru₄₈ and one adatom, in 10.79 × 10.79 Å at 60°, and is 21.9 Å high. It was cut from the hcp crystal (a = 2.697 Å in r²SCAN+rVV10, and r²SCAN+rVV10's c/a of 1.577), with close-packed rows along x, and its lowest 32 atoms are held. The added element's arrangement is a chosen model, begun on the sites that continue the metal's own stacking, and wasn't compared with others, such as mixed, clustered or misfitted ones. The clean slab was relaxed in each semilocal method, also from one random shake, which found nothing lower by over 0.02 eV. No other reconstruction was tried, whatever the real face does.", "method": {"r²SCAN+rVV10": "Plane-wave PAW in the DFT code, with a cutoff of 570 eV (the middle of a smooth one), 3 × 3 k-points centred on Γ, Gaussian smearing of 0.15 eV extrapolated to zero, and a dipole correction. Sites and saddles were run without spin, unless a test of each found a lower magnetic state. Each site and saddle is converged to 0.03 eV/Å on DFT's own forces, and each saddle's DFT curvature along its path is negative or nearly zero, unless a doubt says otherwise. Forces had an SCF tolerance of 1e-6 eV an atom, which is looser than the default. Each energy had the default, and the program's search for lower electronic states.", "PBEsol": "Converged in the same way at its own lattice constant (-0.2%), with a cutoff of 420 eV. Its points began at r²SCAN+rVV10's, and it had no search of its own for other sites or paths.", "RPBE": "Converged in the same way at its own lattice constant (+1.4%), with a cutoff of 420 eV. Its points began at r²SCAN+rVV10's, and it had no search of its own for other sites or paths.", "search": "The learned potential PET-MAD-S v1.6.0 and then PET-OMAD-S v1.0.0, corrected to this case's 11 r²SCAN+rVV10 points, proposed the structures. From 6 unlike places it found 2 sites and traced 2 paths between sites, and 4 exchanges with one surface atom, of which DFT followed the lowest if it came within about 0.6 eV of the hops. Every energy here is DFT's, but which sites a saddle joins, and the stability of each point in other directions, rest on that corrected potential. An exchange that DFT didn't follow can still end far below the adatom's lowest site.", "left_out": "The energies have no zero-point or thermal part, and no spin–orbit coupling. The cell is neutral, and the surface has no defects but those named."}, "known_errors": ["No measurement on a strained, capped, alloyed or partly covered metal was compared. Against 87 measured barriers on flat faces, mostly of metals, r²SCAN+rVV10's median error is 26% (0.08 eV), more often too high than too low, which misses our mark of 20%. Between cases that share an adatom or a substrate and differ by over 0.1 eV, it has the right order in 169 of 186 pairs, with a mean error of 47% of the mean difference. The measurements have errors too, and those of different laboratories sometimes differ severalfold. On the 67 that all three have, the median errors are 25% in r²SCAN+rVV10, 26% in PBEsol and 19% in RPBE.", "Against 26 measured adsorption energies of metal atoms, nearly all on metals, r²SCAN+rVV10's median error is 26% (0.53 eV; always guessing the measured median gives 15%), and it binds too strongly in 21. That misses our mark of 10%.", "A harder search from other starts, begun on another potential, was made for 24 random cases of this sort. It changed none of 31 barriers by over 0.03 eV, and 2 more had a value in only one of the searches. Rearranged structures are only met by chance, and it met one over 0.1 eV below the usual search's lowest in 1 of those cases. In one its lowest site was 1.6 eV (20%) higher.", "In 15 random cases on flat metals, two more layers with a finer k-mesh and more vacuum changed barriers by a mean of 0.01 eV (2% of their mean size) and at most 0.03 eV, and adsorption energies by a mean of 0.04 eV (1% or less of their mean size) and at most 0.14 eV. In 1 case the larger cell gave no barrier. In one more the two cells' lowest sites were unlike structures, 2.8 eV apart.", "In 11 random cases on flat metals, a wider cell changed barriers by a mean of 0.01 eV (3% of their mean size) and at most 0.07 eV, and adsorption energies by a mean of 0.04 eV (1% of their mean size) and at most 0.11 eV. In one more the two cells' lowest sites were unlike structures, 1.1 eV apart."], "meanings": "An adsorption energy is from the clean slab and the free atom, and is negative where the atom binds. A barrier for hopping is the highest saddle on the lowest route that was found from the adatom's lowest site to a copy of it, less that site's energy. A structure counts as rearranged, and not as a site, if an atom of the slab has left its place, or if the adatom lies over 2 Å below where it would touch the slab from above (by covalent radii).", "energies_eV": {"barrier for hopping, in the easiest direction": {"r²SCAN+rVV10": 0.612, "PBEsol": 0.615, "RPBE": 0.591}, "adsorption energy": {"r²SCAN+rVV10": -4.751, "PBEsol": -5.817, "RPBE": -4.583}}, "agreement_between_methods": ["The barrier for hopping spans 0.024 eV among these 3 methods, or 4% of their mean size.", "The adsorption energy spans 1.234 eV among these 3 methods, or 24% of their mean size.", "They agree on the sign of each energy that more than one of them gives."], "rates_per_second": {"about": "At 25, 100, 250 and 400 °C, for crossing one copy of that saddle from the site that its barrier counts from, by transition-state theory with no tunnelling or recrossing. Every method takes r²SCAN+rVV10's prefactors, which treat the adatom alone, on a held slab, as a quantum harmonic oscillator. The prefactors haven't been checked against measurements, and an error of 0.1 eV in a barrier changes a rate 49-fold at 25 °C and 5.6-fold at 400 °C.", "hopping, in the easiest direction": {"prefactor": "3.9e12, 3.9e12, 3.9e12, 3.9e12 (from vibrations of 4.3, 4.3 and 8.1 THz at the site, and 5.0 and 7.8 THz across the saddle)", "r²SCAN+rVV10": "1.8e2, 2.1e4, 5.0e6, 1.0e8", "PBEsol": "1.6e2, 1.9e4, 4.6e6, 9.7e7", "RPBE": "4.0e2, 4.1e4, 7.9e6, 1.5e8", "fastest_over_slowest": "2.5, 2.1, 1.7, 1.5"}}, "routes_in_r²SCAN+rVV10": {"barrier for hopping, in the easiest direction": "Routes of this height span the whole plane. On the corrected potential one of them has 2 moves, of 1.6 and 1.6 Å, and advances by (2.7, 0.0) Å."}, "sites_and_saddles_in_r²SCAN+rVV10": {"lowest site": {"place": "an hcp hollow (above an atom of the second layer)", "nearest_neighbours_A": "3 Ir at 2.35", "height_over_the_clean_slab's_outermost_atom_A": 1.77, "most_displaced_atom_of_the_slab": "Ir, by 0.16 Å", "adatom's_Bader_charge_e": 0.81, "adatom's_Hirshfeld_moment_muB": 0.0, "change_in_the_work_function_eV": -1.01, "atoms_around_the_adatom_A": "Mo 0.00 0.00 0.00; Ir -1.44 -0.83 -1.66; Ir 0.00 1.67 -1.66; Ir 1.44 -0.83 -1.66; Ir 2.73 1.57 -1.77; Ir 0.00 -3.15 -1.77; Ir -2.73 1.57 -1.77; Ru 0.00 0.00 -3.90"}, "saddle of the hop": {"energy_over_the_lowest_site_eV": 0.612, "place": "a bridge", "nearest_neighbours_A": "2 Ir at 2.29", "height_over_the_clean_slab's_outermost_atom_A": 1.79, "most_displaced_atom_of_the_slab": "Ir, by 0.17 Å", "adatom's_Bader_charge_e": 0.79, "adatom's_Hirshfeld_moment_muB": 0.0, "change_in_the_work_function_eV": -1.02, "adatom's_rough_share_of_the_motion_along_the_path": 0.89, "atoms_around_the_adatom_A": "Mo 0.00 0.00 0.00; Ir 0.68 -1.34 -1.73; Ir -0.82 1.26 -1.73; Ir 1.92 1.11 -1.65; Ir -2.10 -1.21 -1.71; Ir 3.33 -1.24 -1.78; Ir 0.59 3.50 -1.78; Ru -0.77 -0.44 -3.93; Ir -3.49 1.13 -1.80; Ir -0.77 -3.59 -1.80"}, "other site 1": {"energy_over_the_lowest_site_eV": 0.277, "place": "an fcc hollow (above no atom of the second layer)", "nearest_neighbours_A": "3 Ir at 2.35", "height_over_the_clean_slab's_outermost_atom_A": 1.82, "most_displaced_atom_of_the_slab": "Ir, by 0.18 Å", "adatom's_Bader_charge_e": 0.81, "adatom's_Hirshfeld_moment_muB": 0.0, "change_in_the_work_function_eV": -1.01, "atoms_around_the_adatom_A": "Mo 0.00 0.00 0.00; Ir -1.43 0.83 -1.67; Ir 0.00 -1.66 -1.66; Ir 1.43 0.83 -1.67; Ir 0.00 3.16 -1.80; Ir 2.73 -1.58 -1.80; Ir -2.73 -1.58 -1.80"}}, "clean_surface": {"work_function_eV": {"r²SCAN+rVV10": 5.51, "PBEsol": 5.52, "RPBE": 5.24}, "top_layer's_d_band_centre_from_the_Fermi_level_eV": {"r²SCAN+rVV10": {"Ir": -2.33}}}, "free_atom": {"moment_muB": {"r²SCAN+rVV10": 6.0, "PBEsol": 6.0, "RPBE": 6.0}}, "run_times": ["r²SCAN+rVV10 relaxation of a bulk metal in the DFT code (2 atoms): 12 s on 8 vCPUs (AMD EPYC).", "r²SCAN+rVV10 relaxation of a clean slab (64 atoms): 527 s on 16 vCPUs (AMD EPYC).", "search for sites and paths on the learned potential PET-MAD-S v1.6.0 (65 atoms): 252 s on 8 vCPUs (AMD EPYC).", "r²SCAN+rVV10 single points that steer the search in the DFT code, 2 runs (65 atoms): 453 to 493 s each on 16 vCPUs (Intel Xeon).", "search for sites and paths on the learned potential PET-OMAD-S v1.0.0, corrected to the DFT points so far, 2 runs (65 atoms): 82 to 90 s each on 8 vCPUs (AMD EPYC).", "r²SCAN+rVV10 points that settle a minimum, and its search for lower states, in the DFT code, 2 runs (65 atoms): 621 to 727 s each on 16 vCPUs (AMD EPYC).", "r²SCAN+rVV10 points that settle a saddle, and its search for lower states, in the DFT code (65 atoms): 1,986 s on 16 vCPUs (Intel Xeon).", "r²SCAN+rVV10 single point of a clean slab, with the search for lower states, in the DFT code (64 atoms): 527 s on 16 vCPUs (AMD EPYC).", "r²SCAN+rVV10 states of a free atom in the DFT code (1 atoms): 34 s on 8 vCPUs (AMD EPYC).", "r²SCAN+rVV10 single points for the adatom's vibrations in the DFT code, 2 runs (65 atoms): 265 to 680 s each on 16 vCPUs (AMD EPYC, Intel Xeon).", "PBEsol relaxation of a bulk metal in the DFT code (2 atoms): 8 s on 8 vCPUs (AMD EPYC).", "PBEsol relaxation of a clean slab, 2 runs (64 atoms): 15 to 178 s each on 16 vCPUs (AMD EPYC).", "PBEsol single point of a clean slab, with the search for lower states, in the DFT code (64 atoms): 186 s on 16 vCPUs (AMD EPYC).", "PBEsol states of a free atom in the DFT code (1 atoms): 10 s on 8 vCPUs (AMD EPYC).", "PBEsol points that settle a minimum, and its search for lower states, in the DFT code, 2 runs (65 atoms): 238 to 552 s each on 16 vCPUs (AMD EPYC, Intel Xeon).", "PBEsol points that settle a saddle, and its search for lower states, in the DFT code (65 atoms): 329 s on 16 vCPUs (AMD EPYC).", "RPBE relaxation of a bulk metal in the DFT code (2 atoms): 8 s on 8 vCPUs (AMD EPYC).", "RPBE relaxation of a clean slab, 2 runs (64 atoms): 17 to 182 s each on 16 vCPUs (AMD EPYC).", "RPBE single point of a clean slab, with the search for lower states, in the DFT code (64 atoms): 224 s on 16 vCPUs (AMD EPYC).", "RPBE states of a free atom in the DFT code (1 atoms): 9 s on 8 vCPUs (AMD EPYC).", "RPBE points that settle a minimum, and its search for lower states, in the DFT code, 2 runs (65 atoms): 308 to 499 s each on 16 vCPUs (AMD EPYC 9755, Intel Xeon).", "RPBE points that settle a saddle, and its search for lower states, in the DFT code (65 atoms): 492 s on 16 vCPUs (Intel Xeon 6975P-C)."]}